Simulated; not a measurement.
{"formula": "YCl", "space_group": "R-3m", "property": "electric field gradients and quadrupole couplings", "method": {"name": "r²SCAN+rVV10", "program": "dft", "known_error": "In our tests on 74 crystals, none a known magnet or with a U, 83 quadrupole couplings lay typically 10% from the measured ones, but small ones can be far off, and in four salts with nearly degenerate d orbitals Fe's Mössbauer splittings were mostly 1.6 to 3 times too large."}, "notes": ["The gradients are for atoms at rest. Vzz is the tensor's principal value of largest size. A coupling is the size of eQVzz/h, for the isotope's tabulated quadrupole moment Q (Stone, IAEA, INDC(NDS)-0833, 2021).", "The gradients are those of the magnetic state, whose order, uneven filling of the orbitals or slight distortion can give a site a gradient or an asymmetry that the structure's symmetry forbids. Where it makes a site's atoms differ, the largest is given. An NQR line leaves out the hyperfine field of that order, which would split it.", "The remaining notes are on the crystal's structure and ground state.", "Without a U, r²SCAN+rVV10 can turn an insulating oxide or halide with moments into a metal.", "r²SCAN+rVV10 can give a metal moments that are too large, or that the real one lacks, and can choose the wrong order."], "caution": "Some of these results are doubtful; see the notes after them.", "structure": {"cell": {"a": 3.727, "c": 27.609}, "sites": [["Y", "6c", 0, 0, 0.2169], ["Cl", "6c", 0, 0, 0.3876]], "relaxed_in": "r²SCAN+rVV10", "starting_structure": "a calculated one from the Materials Project"}, "values": {"sites": {"Y": {"Vzz_1e21_V_per_m2": -2.18, "asymmetry": 0.0}, "Cl": {"Vzz_1e21_V_per_m2": -0.15, "asymmetry": 0.0, "Vzz_axis": "along c", "isotope": "35Cl", "quadrupole_coupling_size_MHz": 0.303, "highest_NQR_line_MHz": 0.151}}}, "ground_state": {"method": "r²SCAN+rVV10", "program": "dft", "energy_above_hull_meV_per_atom": 42, "magnetic_order": "ferromagnetic", "kind_of_order_is_decided_in_this_method": false}, "notes_on_the_results": {"notes": ["By Löwdin's projections, Cl's p orbital along the axis of Vzz holds 1.81 electrons, and the two across it 1.81 each on average. These counts move charge from anions to cations, so they compare only between sites with like neighbours, and to about 0.03 electron. In our tests an imbalance of under 0.2 electron followed the gradient poorly.", "At Y, a coarser mesh of k-points may change the gradient by up to a quarter, or by 0.04 × 10²¹ V/m² where it is small.", "The remaining notes are on the crystal's structure and ground state.", "The magnetic order is undecided, since the lowest states are too close to rank with confidence."]}, "run_times": {"this_property": ["r²SCAN+rVV10 single point with electric field gradients, 2 runs (4 atoms, spin-polarised): 51 s (4,624 k-points) and 69 s (10,000 k-points) on 16 vCPUs (AMD EPYC).", "r²SCAN+rVV10 single point (4 atoms, 3,136 k-points, spin-polarised): 25 s on 16 vCPUs (AMD EPYC).", "Together these used 39 vCPU-minutes."]}}